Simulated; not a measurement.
{"material": "amorphous Zr₀.₇Tb₀.₃O₁.₁₃N₀.₄₈ on GaN", "family": "amorphous insulators on GaN and silicon carbide", "design": {"channel": "GaN", "host": "Zr", "guest": "Tb", "share": 0.3, "nitrogen": 0.3}, "what": "one periodic stack of amorphous Zr₀.₇Tb₀.₃O₁.₁₃N₀.₄₈ and GaN(0001), with two interfaces", "formula": "Ga120Tb12Zr28H18N142O50", "method": "Quenched from the melt with the learned potential PET-MAD, and partly relaxed in r²SCAN (our DFT code) with the channel's inner planes held. The barriers use this stack's line-up, HSE06 edges for the channel, and dielectric-dependent PBE0 edges for the vibrating glass. The channel is two mirrored halves, whose backs are capped with hydrogen and face each other across a gap.", "check_against_measurements": {"summary": "Barriers for holes were compared with 18 photoemission values from three groups, mostly of simple oxides on GaN. A change of insulator within one group's values was 0.63 eV off, against 1.03 eV for predicting no change, but among the metal oxides alone it was hardly better than predicting no change. Barriers for electrons failed the same check (1.6 eV off, no better than no change), and oxynitrides, the interface's own dipole and the other properties are unchecked.", "properties": {"barrier for holes": {"bar": "missed, with an error in a change of 0.63 eV, where 0.5 was allowed and predicting no change gives 1.03", "least_change_taken_as_resolved": "0.65 eV"}}, "failed": {"barrier for electrons": "an error in a change of 1.63 eV, against a bar of 0.50 and 1.60 for predicting no change"}}, "known_limit": "Against 12 measured cases on GaN and SiC, ten of this method's conduction edges were within about 0.8 eV, as often high as low. MgO's was about 3 eV too low, and that of an oxide of Al and Ti 1.5 eV too high. So a change in the barrier for electrons between insulators was no better than predicting none. Where our DFT code holds a lanthanide's 4f shell in the core, it uses pslibrary's PAW files with an added f projector. That projector was set by agreement with VASP, so a repeat in VASP isn't wholly independent.", "caveats": ["The learned potential treated Tb as Y. DFT has Tb with its 4f shell in the core, so the edges leave out any 4f levels.", "By our own rule, a cell is partly crystallised if its cations' strongest Bragg peak is over half a perfect crystal's. Glassy ones have 0.15 to 0.4 of it, and some lie between.", "The hybrid's gaps of these glasses can miss those of real films by about 2 eV either way. Silica's is 9.9 eV against a measured 8.9 (Afanas'ev and Stesmans, 2000), and MgO's barriers on GaN are 2.3 eV for holes and 0.1 for electrons, against a measured 1.2 and 2.8 (Supardan and colleagues, 2019)."], "against_photoemission": "This very pair wasn't compared. In the check's ZrO₂ on GaN, the insulator's conduction edge over the channel's valence edge is 0.32 eV below one group's measured value, and the barrier for holes is 0.75 eV above one group's measured value. Nitrogen moves the valence edge, and this design may miss by another amount.", "quench_ps": 13.8, "partly_crystallised": false, "strongest_bragg_peak_of_the_cations": 0.281, "barriers_ev": {"electrons": 0.965, "holes": -0.09}, "r2scan_gap_at_one_k_point_ev": 2.013, "largest_force_left_ev_angstrom": 0.534, "structure_from_learned_potential": {"lattice_angstrom": [[9.567, 5.524, 0.0], [-9.567, 5.524, 0.0], [0.0, 0.0, 45.044]], "sites_fractional": [["Ga", 0.9948, 0.4973, 0.6223], ["Ga", 0.1621, 0.8301, 0.6208], ["Ga", 0.009, 0.0025, 0.6225], ["Ga", 0.1637, 0.3345, 0.6233], ["Ga", 0.3295, 0.6643, 0.6244], ["Ga", 0.3308, 0.1692, 0.6211], ["Ga", 0.4939, 0.4979, 0.6241], ["Ga", 0.6641, 0.8338, 0.6238], ["Ga", 0.4934, 0.9939, 0.6219], ["Ga", 0.6598, 0.3311, 0.6224], ["Ga", 0.83, 0.67, 0.6228], ["Ga", 0.8293, 0.1667, 0.6212], ["N", 0.1634, 0.6633, 0.6087], ["N", 0.3289, 0.9993, 0.6085], ["N", 0.1661, 0.1714, 0.6079], ["N", 0.3305, 0.5003, 0.6091], ["N", 0.4964, 0.8289, 0.6086], ["N", 0.4976, 0.3353, 0.6083], ["N", 0.6609, 0.6652, 0.6098], ["N", 0.8352, 0.999, 0.61], ["N", 0.6589, 0.1643, 0.6083], ["N", 0.8282, 0.4996, 0.6096], ["N", 0.9967, 0.8309, 0.6077], ["N", 0.9981, 0.3341, 0.6083], ["Ga", 0.1668, 0.6659, 0.5652], ["Ga", 0.3332, 0.0001, 0.5649], ["Ga", 0.1664, 0.1676, 0.5648], ["Ga", 0.3332, 0.5002, 0.5657], ["Ga", 0.4995, 0.8322, 0.5653], ["Ga", 0.5, 0.3342, 0.565], ["Ga", 0.6654, 0.6663, 0.5657], ["Ga", 0.8336, 0.9994, 0.5657], ["Ga", 0.6655, 0.1665, 0.5649], ["Ga", 0.8328, 0.5, 0.5654], ["Ga", 0.9994, 0.833, 0.5647], ["Ga", 0.0004, 0.3338, 0.565], ["N", 0.0, 0.5, 0.551], ["N", 0.1667, 0.8333, 0.551], ["N", 0.0, 0.0, 0.551], ["N", 0.1667, 0.3333, 0.551], ["N", 0.3333, 0.6667, 0.551], ["N", 0.3333, 0.1667, 0.551], ["N", 0.5, 0.5, 0.551], ["N", 0.6667, 0.8333, 0.551], ["N", 0.5, 0.0, 0.551], ["N", 0.6667, 0.3333, 0.551], ["N", 0.8333, 0.6667, 0.551], ["N", 0.8333, 0.1667, 0.551], ["Ga", 0.0, 0.5, 0.5076], ["Ga", 0.1667, 0.8333, 0.5076], ["Ga", 0.0, 0.0, 0.5076], ["Ga", 0.1667, 0.3333, 0.5076], ["Ga", 0.3333, 0.6667, 0.5076], ["Ga", 0.3333, 0.1667, 0.5076], ["Ga", 0.5, 0.5, 0.5076], ["Ga", 0.6667, 0.8333, 0.5076], ["Ga", 0.5, 0.0, 0.5076], ["Ga", 0.6667, 0.3333, 0.5076], ["Ga", 0.8333, 0.6667, 0.5076], ["Ga", 0.8333, 0.1667, 0.5076], ["N", 0.1667, 0.6667, 0.4934], ["N", 0.3333, 1.0, 0.4934], ["N", 0.1667, 0.1667, 0.4934], ["N", 0.3333, 0.5, 0.4934], ["N", 0.5, 0.8333, 0.4934], ["N", 0.5, 0.3333, 0.4934], ["N", 0.6667, 0.6667, 0.4934], ["N", 0.8333, 1.0, 0.4934], ["N", 0.6667, 0.1667, 0.4934], ["N", 0.8333, 0.5, 0.4934], ["N", 0.0, 0.8333, 0.4934], ["N", 1.0, 0.3333, 0.4934], ["Ga", 0.1667, 0.6667, 0.4499], ["Ga", 0.3333, 1.0, 0.4499], ["Ga", 0.1667, 0.1667, 0.4499], ["Ga", 0.3333, 0.5, 0.4499], ["Ga", 0.5, 0.8333, 0.4499], ["Ga", 0.5, 0.3333, 0.4499], ["Ga", 0.6667, 0.6667, 0.4499], ["Ga", 0.8333, 1.0, 0.4499], ["Ga", 0.6667, 0.1667, 0.4499], ["Ga", 0.8333, 0.5, 0.4499], ["Ga", 0.0, 0.8333, 0.4499], ["Ga", 1.0, 0.3333, 0.4499], ["N", 0.0, 0.5, 0.4357], ["N", 0.1667, 0.8333, 0.4357], ["N", 0.0, 0.0, 0.4357], ["N", 0.1667, 0.3333, 0.4357], ["N", 0.3333, 0.6667, 0.4357], ["N", 0.3333, 0.1667, 0.4357], ["N", 0.5, 0.5, 0.4357], ["N", 0.6667, 0.8333, 0.4357], ["N", 0.5, 0.0, 0.4357], ["N", 0.6667, 0.3333, 0.4357], ["N", 0.8333, 0.6667, 0.4357], ["N", 0.8333, 0.1667, 0.4357], ["Ga", 0.0, 0.5, 0.3923], ["Ga", 0.1667, 0.8333, 0.3923], ["Ga", 0.0, 0.0, 0.3923], ["Ga", 0.1667, 0.3333, 0.3923], ["Ga", 0.3333, 0.6667, 0.3923], ["Ga", 0.3333, 0.1667, 0.3923], ["Ga", 0.5, 0.5, 0.3923], ["Ga", 0.6667, 0.8333, 0.3923], ["Ga", 0.5, 0.0, 0.3923], ["Ga", 0.6667, 0.3333, 0.3923], ["Ga", 0.8333, 0.6667, 0.3923], ["Ga", 0.8333, 0.1667, 0.3923], ["N", 0.1667, 0.6667, 0.378], ["N", 0.3333, 1.0, 0.378], ["N", 0.1667, 0.1667, 0.378], ["N", 0.3333, 0.5, 0.378], ["N", 0.5, 0.8333, 0.378], ["N", 0.5, 0.3333, 0.378], ["N", 0.6667, 0.6667, 0.378], ["N", 0.8333, 1.0, 0.378], ["N", 0.6667, 0.1667, 0.378], ["N", 0.8333, 0.5, 0.378], ["N", 0.0, 0.8333, 0.378], ["N", 1.0, 0.3333, 0.378], ["H", 0.3333, 1.0, 0.3554], ["H", 0.1667, 0.1667, 0.3554], ["H", 0.3333, 0.5, 0.3554], ["H", 0.5, 0.8333, 0.3554], ["H", 0.6667, 0.6667, 0.3554], ["H", 0.6667, 0.1667, 0.3554], ["H", 0.8333, 0.5, 0.3554], ["H", 0.0, 0.8333, 0.3554], ["H", 1.0, 0.3333, 0.3554], ["Ga", 0.0025, 0.4991, 0.9986], ["Ga", 0.1735, 0.8319, 0.001], ["Ga", 0.0028, 0.0032, 0.9991], ["Ga", 0.1652, 0.3317, 0.9992], ["Ga", 0.3342, 0.6671, 0.0005], ["Ga", 0.3275, 0.1616, 0.9995], ["Ga", 0.4988, 0.4982, 0.0086], ["Ga", 0.6724, 0.8356, 0.9981], ["Ga", 0.5005, 0.9992, 0.9996], ["Ga", 0.6646, 0.3305, 0.0015], ["Ga", 0.8426, 0.6694, 0.0009], ["Ga", 0.8336, 0.1689, 0.9974], ["N", 0.167, 0.663, 0.015], ["N", 0.3348, 0.0002, 0.0151], ["N", 0.1656, 0.1668, 0.0146], ["N", 0.3323, 0.4992, 0.0146], ["N", 0.5047, 0.832, 0.0136], ["N", 0.4975, 0.3302, 0.0147], ["N", 0.6696, 0.6665, 0.0131], ["N", 0.8353, 0.0012, 0.0129], ["N", 0.6677, 0.1661, 0.0145], ["N", 0.8335, 0.4988, 0.0139], ["N", 0.0059, 0.8381, 0.0141], ["N", 0.0005, 0.3325, 0.0138], ["Ga", 0.1661, 0.6659, 0.0579], ["Ga", 0.3337, 0.9998, 0.0578], ["Ga", 0.1662, 0.1664, 0.0575], ["Ga", 0.3306, 0.4996, 0.0586], ["Ga", 0.5009, 0.8337, 0.0572], ["Ga", 0.4995, 0.3304, 0.0588], ["Ga", 0.6691, 0.6692, 0.0583], ["Ga", 0.8342, 0.0012, 0.0568], ["Ga", 0.6673, 0.1658, 0.0575], ["Ga", 0.8341, 0.4996, 0.0575], ["Ga", 0.002, 0.8354, 0.0576], ["Ga", 0.9994, 0.3328, 0.057], ["N", 0.0, 0.5, 0.0719], ["N", 0.1667, 0.8333, 0.0719], ["N", 0.0, 0.0, 0.0719], ["N", 0.1667, 0.3333, 0.0719], ["N", 0.3333, 0.6667, 0.0719], ["N", 0.3333, 0.1667, 0.0719], ["N", 0.5, 0.5, 0.0719], ["N", 0.6667, 0.8333, 0.0719], ["N", 0.5, 0.0, 0.0719], ["N", 0.6667, 0.3333, 0.0719], ["N", 0.8333, 0.6667, 0.0719], ["N", 0.8333, 0.1667, 0.0719], ["Ga", 0.0, 0.5, 0.1153], ["Ga", 0.1667, 0.8333, 0.1153], ["Ga", 0.0, 0.0, 0.1153], ["Ga", 0.1667, 0.3333, 0.1153], ["Ga", 0.3333, 0.6667, 0.1153], ["Ga", 0.3333, 0.1667, 0.1153], ["Ga", 0.5, 0.5, 0.1153], ["Ga", 0.6667, 0.8333, 0.1153], ["Ga", 0.5, 0.0, 0.1153], ["Ga", 0.6667, 0.3333, 0.1153], ["Ga", 0.8333, 0.6667, 0.1153], ["Ga", 0.8333, 0.1667, 0.1153], ["N", 0.1667, 0.6667, 0.1295], ["N", 0.3333, 1.0, 0.1295], ["N", 0.1667, 0.1667, 0.1295], ["N", 0.3333, 0.5, 0.1295], ["N", 0.5, 0.8333, 0.1295], ["N", 0.5, 0.3333, 0.1295], ["N", 0.6667, 0.6667, 0.1295], ["N", 0.8333, 1.0, 0.1295], ["N", 0.6667, 0.1667, 0.1295], ["N", 0.8333, 0.5, 0.1295], ["N", 0.0, 0.8333, 0.1295], ["N", 1.0, 0.3333, 0.1295], ["Ga", 0.1667, 0.6667, 0.173], ["Ga", 0.3333, 1.0, 0.173], ["Ga", 0.1667, 0.1667, 0.173], ["Ga", 0.3333, 0.5, 0.173], ["Ga", 0.5, 0.8333, 0.173], ["Ga", 0.5, 0.3333, 0.173], ["Ga", 0.6667, 0.6667, 0.173], ["Ga", 0.8333, 1.0, 0.173], ["Ga", 0.6667, 0.1667, 0.173], ["Ga", 0.8333, 0.5, 0.173], ["Ga", 0.0, 0.8333, 0.173], ["Ga", 1.0, 0.3333, 0.173], ["N", 0.0, 0.5, 0.1872], ["N", 0.1667, 0.8333, 0.1872], ["N", 0.0, 0.0, 0.1872], ["N", 0.1667, 0.3333, 0.1872], ["N", 0.3333, 0.6667, 0.1872], ["N", 0.3333, 0.1667, 0.1872], ["N", 0.5, 0.5, 0.1872], ["N", 0.6667, 0.8333, 0.1872], ["N", 0.5, 0.0, 0.1872], ["N", 0.6667, 0.3333, 0.1872], ["N", 0.8333, 0.6667, 0.1872], ["N", 0.8333, 0.1667, 0.1872], ["Ga", 0.0, 0.5, 0.2306], ["Ga", 0.1667, 0.8333, 0.2306], ["Ga", 0.0, 0.0, 0.2306], ["Ga", 0.1667, 0.3333, 0.2306], ["Ga", 0.3333, 0.6667, 0.2306], ["Ga", 0.3333, 0.1667, 0.2306], ["Ga", 0.5, 0.5, 0.2306], ["Ga", 0.6667, 0.8333, 0.2306], ["Ga", 0.5, 0.0, 0.2306], ["Ga", 0.6667, 0.3333, 0.2306], ["Ga", 0.8333, 0.6667, 0.2306], ["Ga", 0.8333, 0.1667, 0.2306], ["N", 0.1667, 0.6667, 0.2448], ["N", 0.3333, 1.0, 0.2448], ["N", 0.1667, 0.1667, 0.2448], ["N", 0.3333, 0.5, 0.2448], ["N", 0.5, 0.8333, 0.2448], ["N", 0.5, 0.3333, 0.2448], ["N", 0.6667, 0.6667, 0.2448], ["N", 0.8333, 1.0, 0.2448], ["N", 0.6667, 0.1667, 0.2448], ["N", 0.8333, 0.5, 0.2448], ["N", 0.0, 0.8333, 0.2448], ["N", 1.0, 0.3333, 0.2448], ["H", 0.3333, 1.0, 0.2675], ["H", 0.1667, 0.1667, 0.2675], ["H", 0.3333, 0.5, 0.2675], ["H", 0.5, 0.8333, 0.2675], ["H", 0.6667, 0.6667, 0.2675], ["H", 0.6667, 0.1667, 0.2675], ["H", 0.8333, 0.5, 0.2675], ["H", 0.0, 0.8333, 0.2675], ["H", 1.0, 0.3333, 0.2675], ["N", 0.3195, 0.6564, 0.6675], ["Zr", 0.6597, 0.1073, 0.8756], ["N", 0.5229, 0.4819, 0.7827], ["Zr", 0.4729, 0.3179, 0.6945], ["O", 0.738, 0.6665, 0.8427], ["Zr", 0.3202, 0.4908, 0.692], ["O", 0.5336, 0.6358, 0.901], ["O", 0.1616, 0.5073, 0.7164], ["N", 0.828, 0.1746, 0.9552], ["O", 0.7589, 0.494, 0.9075], ["O", 0.1681, 0.8228, 0.6626], ["O", 0.2814, 0.8165, 0.7182], ["Zr", 0.1536, 0.6658, 0.6896], ["O", 0.2303, 0.2837, 0.7884], ["O", 0.0566, 0.9981, 0.6619], ["O", 0.1778, 0.4719, 0.9018], ["Zr", 0.8498, 0.037, 0.9303], ["Zr", 0.8185, 0.5214, 0.6872], ["O", 0.6457, 0.3207, 0.9592], ["O", 0.817, 0.3366, 0.7134], ["N", 0.4906, 0.9965, 0.9584], ["Zr", 0.1929, 0.1505, 0.7524], ["N", 0.2482, 0.0564, 0.8448], ["O", 0.5821, 0.0001, 0.8359], ["O", 0.6517, 0.4615, 0.7178], ["Zr", 0.012, 0.34, 0.8707], ["O", 0.1685, 0.0039, 0.9061], ["O", 0.8246, 0.435, 0.8023], ["Tb", 0.6468, 0.4744, 0.8185], ["O", 0.0137, 0.149, 0.9004], ["O", 0.9909, 0.142, 0.7657], ["N", 0.9604, 0.6296, 0.7208], ["O", 0.6457, 0.3389, 0.6648], ["Zr", 0.4643, 0.0409, 0.7502], ["Zr", 0.352, 0.4675, 0.8061], ["Tb", 0.6445, 0.1502, 0.6888], ["N", 0.3189, 0.1592, 0.958], ["O", 0.3431, 0.3145, 0.8975], ["O", 0.8642, 0.6971, 0.9605], ["Zr", 0.8237, 0.3533, 0.9371], ["N", 0.5804, 0.9685, 0.723], ["Tb", 0.8731, 0.9023, 0.6894], ["Zr", 0.4739, 0.1425, 0.9383], ["O", 0.4532, 0.663, 0.8431], ["N", 0.0749, 0.7129, 0.9053], ["O", 0.9829, 0.5064, 0.6647], ["O", 0.465, 0.4728, 0.6658], ["Zr", 0.9078, 0.6347, 0.8785], ["O", 0.126, 0.5063, 0.7934], ["Zr", 0.0398, 0.8397, 0.9355], ["Zr", 0.4108, 0.2189, 0.864], ["Zr", 0.5907, 0.6598, 0.7595], ["O", 0.1604, 0.3475, 0.6646], ["O", 0.0927, 0.7353, 0.7797], ["Zr", 0.0374, 0.9581, 0.8687], ["O", 0.3076, 0.3163, 0.7189], ["O", 0.334, 0.6617, 0.9595], ["O", 0.1819, 0.3271, 0.959], ["Tb", 0.7695, 0.417, 0.7527], ["O", 0.4763, 0.6511, 0.7184], ["N", 0.0948, 0.9687, 0.7225], ["N", 0.8687, 0.8013, 0.8994], ["N", 0.9986, 0.4937, 0.9565], ["Tb", 0.2678, 0.8663, 0.8756], ["N", 0.6833, 0.8422, 0.7929], ["O", 0.8296, 0.6817, 0.6644], ["N", 0.8657, 0.2163, 0.838], ["O", 0.5945, 0.2652, 0.8398], ["O", 0.3426, 0.7583, 0.9016], ["Zr", 0.7146, 0.2175, 0.8126], ["O", 0.8853, 0.0867, 0.7088], ["Tb", 0.6676, 0.7928, 0.8685], ["O", 0.904, 0.978, 0.841], ["O", 0.3367, 0.175, 0.6622], ["Tb", 0.7763, 0.0194, 0.7506], ["Tb", 0.0296, 0.1838, 0.8123], ["O", 0.821, 0.1927, 0.6605], ["Zr", 0.8508, 0.8148, 0.8097], ["N", 0.6838, 0.9658, 0.8988], ["Tb", 0.5078, 0.834, 0.9335], ["Zr", 0.5046, 0.8231, 0.6905], ["Zr", 0.0537, 0.6004, 0.8169], ["Tb", 0.2399, 0.6621, 0.7572], ["O", 0.0077, 0.0107, 0.9555], ["N", 0.4335, 0.132, 0.7118], ["N", 0.1831, 0.376, 0.8455], ["Zr", 0.485, 0.8097, 0.8096], ["O", 0.7945, 0.8108, 0.7352], ["O", 0.691, 0.8332, 0.9561], ["N", 0.4095, 0.6453, 0.7799], ["O", 0.6677, 0.8415, 0.6657], ["O", 0.8257, 0.2762, 0.8966], ["Zr", 0.1959, 0.2025, 0.931], ["Tb", 0.6962, 0.6317, 0.9291], ["Zr", 0.346, 0.4904, 0.8762], ["O", 0.0375, 0.9407, 0.7876], ["O", 0.3806, 0.8804, 0.7819], ["Zr", 0.2183, 0.9346, 0.8038], ["O", 0.169, 0.8054, 0.9603], ["N", 0.4786, 0.104, 0.892], ["Zr", 0.2292, 0.9986, 0.6881], ["N", 0.3169, 0.0868, 0.773], ["N", 0.016, 0.7895, 0.8438], ["O", 0.4495, 0.412, 0.8444], ["O", 0.2514, 0.7708, 0.8309], ["Tb", 0.9799, 0.2973, 0.6935], ["O", 0.9843, 0.5101, 0.8581], ["Zr", 0.1731, 0.6209, 0.9308], ["O", 0.8048, 0.6581, 0.7794], ["O", 0.4917, 0.9711, 0.6627], ["N", 0.6644, 0.177, 0.769], ["Zr", 0.9722, 0.7865, 0.7473]]}, "structure_after_r2scan": {"lattice_angstrom": [[9.567, 5.524, 0.0], [-9.567, 5.524, 0.0], [0.0, 0.0, 45.044]], "sites_fractional": [["Ga", 0.9969, 0.4994, 0.6214], ["Ga", 0.1654, 0.8333, 0.6204], ["Ga", 0.0091, 0.003, 0.6236], ["Ga", 0.1666, 0.3359, 0.6232], ["Ga", 0.3336, 0.6668, 0.6234], ["Ga", 0.3334, 0.1706, 0.622], ["Ga", 0.4978, 0.4994, 0.6243], ["Ga", 0.6653, 0.8353, 0.6241], ["Ga", 0.498, 0.9978, 0.6219], ["Ga", 0.6636, 0.3334, 0.6228], ["Ga", 0.8316, 0.6699, 0.6231], ["Ga", 0.8357, 0.1706, 0.6218], ["N", 0.1664, 0.6661, 0.6082], ["N", 0.3329, 0.0022, 0.6083], ["N", 0.168, 0.1713, 0.6082], ["N", 0.3341, 0.501, 0.6088], ["N", 0.4998, 0.8325, 0.6082], ["N", 0.5004, 0.3363, 0.6085], ["N", 0.6635, 0.6674, 0.6098], ["N", 0.8366, 0.0006, 0.6101], ["N", 0.6647, 0.1677, 0.6085], ["N", 0.8297, 0.5009, 0.6088], ["N", 0.9983, 0.8322, 0.6079], ["N", 0.0024, 0.3371, 0.6077], ["Ga", 0.1671, 0.6664, 0.5651], ["Ga", 0.3337, 0.0007, 0.5651], ["Ga", 0.1666, 0.1675, 0.5653], ["Ga", 0.3335, 0.5001, 0.5657], ["Ga", 0.5, 0.8327, 0.5653], ["Ga", 0.5001, 0.3342, 0.5654], ["Ga", 0.6657, 0.6666, 0.566], ["Ga", 0.8339, 0.9997, 0.5661], ["Ga", 0.6663, 0.167, 0.5653], ["Ga", 0.8325, 0.5002, 0.5654], ["Ga", 0.9993, 0.8332, 0.565], ["Ga", 0.0009, 0.334, 0.5649], ["N", 0.0, 0.5, 0.551], ["N", 0.1667, 0.8333, 0.551], ["N", 0.0, 0.0, 0.551], ["N", 0.1667, 0.3333, 0.551], ["N", 0.3333, 0.6667, 0.551], ["N", 0.3333, 0.1667, 0.551], ["N", 0.5, 0.5, 0.551], ["N", 0.6667, 0.8333, 0.551], ["N", 0.5, 0.0, 0.551], ["N", 0.6667, 0.3333, 0.551], ["N", 0.8333, 0.6667, 0.551], ["N", 0.8333, 0.1667, 0.551], ["Ga", 0.0, 0.5, 0.5076], ["Ga", 0.1667, 0.8333, 0.5076], ["Ga", 0.0, 0.0, 0.5076], ["Ga", 0.1667, 0.3333, 0.5076], ["Ga", 0.3333, 0.6667, 0.5076], ["Ga", 0.3333, 0.1667, 0.5076], ["Ga", 0.5, 0.5, 0.5076], ["Ga", 0.6667, 0.8333, 0.5076], ["Ga", 0.5, 0.0, 0.5076], ["Ga", 0.6667, 0.3333, 0.5076], ["Ga", 0.8333, 0.6667, 0.5076], ["Ga", 0.8333, 0.1667, 0.5076], ["N", 0.1667, 0.6667, 0.4934], ["N", 0.3333, 1.0, 0.4934], ["N", 0.1667, 0.1667, 0.4934], ["N", 0.3333, 0.5, 0.4934], ["N", 0.5, 0.8333, 0.4934], ["N", 0.5, 0.3333, 0.4934], ["N", 0.6667, 0.6667, 0.4934], ["N", 0.8333, 1.0, 0.4934], ["N", 0.6667, 0.1667, 0.4934], ["N", 0.8333, 0.5, 0.4934], ["N", 0.0, 0.8333, 0.4934], ["N", 1.0, 0.3333, 0.4934], ["Ga", 0.1667, 0.6667, 0.4499], ["Ga", 0.3333, 1.0, 0.4499], ["Ga", 0.1667, 0.1667, 0.4499], ["Ga", 0.3333, 0.5, 0.4499], ["Ga", 0.5, 0.8333, 0.4499], ["Ga", 0.5, 0.3333, 0.4499], ["Ga", 0.6667, 0.6667, 0.4499], ["Ga", 0.8333, 1.0, 0.4499], ["Ga", 0.6667, 0.1667, 0.4499], ["Ga", 0.8333, 0.5, 0.4499], ["Ga", 0.0, 0.8333, 0.4499], ["Ga", 1.0, 0.3333, 0.4499], ["N", 0.0, 0.5, 0.4357], ["N", 0.1667, 0.8333, 0.4357], ["N", 0.0, 0.0, 0.4357], ["N", 0.1667, 0.3333, 0.4357], ["N", 0.3333, 0.6667, 0.4357], ["N", 0.3333, 0.1667, 0.4357], ["N", 0.5, 0.5, 0.4357], ["N", 0.6667, 0.8333, 0.4357], ["N", 0.5, 0.0, 0.4357], ["N", 0.6667, 0.3333, 0.4357], ["N", 0.8333, 0.6667, 0.4357], ["N", 0.8333, 0.1667, 0.4357], ["Ga", 0.0, 0.5, 0.3923], ["Ga", 0.1667, 0.8333, 0.3923], ["Ga", 0.0, 0.0, 0.3923], ["Ga", 0.1667, 0.3333, 0.3923], ["Ga", 0.3333, 0.6667, 0.3923], ["Ga", 0.3333, 0.1667, 0.3923], ["Ga", 0.5, 0.5, 0.3923], ["Ga", 0.6667, 0.8333, 0.3923], ["Ga", 0.5, 0.0, 0.3923], ["Ga", 0.6667, 0.3333, 0.3923], ["Ga", 0.8333, 0.6667, 0.3923], ["Ga", 0.8333, 0.1667, 0.3923], ["N", 0.1667, 0.6667, 0.378], ["N", 0.3333, 1.0, 0.378], ["N", 0.1667, 0.1667, 0.378], ["N", 0.3333, 0.5, 0.378], ["N", 0.5, 0.8333, 0.378], ["N", 0.5, 0.3333, 0.378], ["N", 0.6667, 0.6667, 0.378], ["N", 0.8333, 1.0, 0.378], ["N", 0.6667, 0.1667, 0.378], ["N", 0.8333, 0.5, 0.378], ["N", 0.0, 0.8333, 0.378], ["N", 1.0, 0.3333, 0.378], ["H", 0.3333, 1.0, 0.3554], ["H", 0.1667, 0.1667, 0.3554], ["H", 0.3333, 0.5, 0.3554], ["H", 0.5, 0.8333, 0.3554], ["H", 0.6667, 0.6667, 0.3554], ["H", 0.6667, 0.1667, 0.3554], ["H", 0.8333, 0.5, 0.3554], ["H", 0.0, 0.8333, 0.3554], ["H", 1.0, 0.3333, 0.3554], ["Ga", 0.004, 0.4989, 0.9992], ["Ga", 0.1723, 0.8307, 0.0006], ["Ga", 0.0041, 0.0016, 0.9997], ["Ga", 0.1653, 0.3318, 0.9994], ["Ga", 0.334, 0.667, 0.9997], ["Ga", 0.3299, 0.1632, 0.9994], ["Ga", 0.4989, 0.4968, 0.0082], ["Ga", 0.671, 0.834, 0.9982], ["Ga", 0.5015, 0.0011, 0.9995], ["Ga", 0.6696, 0.3322, 0.001], ["Ga", 0.8403, 0.6672, 0.9998], ["Ga", 0.8364, 0.1637, 0.9992], ["N", 0.1686, 0.6638, 0.0151], ["N", 0.334, 0.9996, 0.0149], ["N", 0.167, 0.1669, 0.0147], ["N", 0.3331, 0.4995, 0.0144], ["N", 0.5042, 0.8324, 0.0135], ["N", 0.5015, 0.3307, 0.0146], ["N", 0.6691, 0.6657, 0.0133], ["N", 0.8354, 0.9964, 0.0139], ["N", 0.6705, 0.1669, 0.0146], ["N", 0.8354, 0.4998, 0.0141], ["N", 0.0045, 0.8349, 0.014], ["N", 0.0014, 0.3316, 0.0147], ["Ga", 0.1664, 0.6661, 0.0577], ["Ga", 0.3334, 0.9996, 0.0575], ["Ga", 0.1664, 0.1665, 0.0575], ["Ga", 0.3306, 0.4999, 0.0583], ["Ga", 0.5008, 0.8337, 0.0569], ["Ga", 0.5001, 0.3305, 0.0585], ["Ga", 0.6693, 0.6692, 0.058], ["Ga", 0.834, 0.0001, 0.0572], ["Ga", 0.6674, 0.1661, 0.0574], ["Ga", 0.8342, 0.5, 0.0574], ["Ga", 0.0015, 0.8345, 0.0573], ["Ga", 0.9998, 0.333, 0.0573], ["N", 0.0, 0.5, 0.0719], ["N", 0.1667, 0.8333, 0.0719], ["N", 0.0, 0.0, 0.0719], ["N", 0.1667, 0.3333, 0.0719], ["N", 0.3333, 0.6667, 0.0719], ["N", 0.3333, 0.1667, 0.0719], ["N", 0.5, 0.5, 0.0719], ["N", 0.6667, 0.8333, 0.0719], ["N", 0.5, 0.0, 0.0719], ["N", 0.6667, 0.3333, 0.0719], ["N", 0.8333, 0.6667, 0.0719], ["N", 0.8333, 0.1667, 0.0719], ["Ga", 0.0, 0.5, 0.1153], ["Ga", 0.1667, 0.8333, 0.1153], ["Ga", 0.0, 0.0, 0.1153], ["Ga", 0.1667, 0.3333, 0.1153], ["Ga", 0.3333, 0.6667, 0.1153], ["Ga", 0.3333, 0.1667, 0.1153], ["Ga", 0.5, 0.5, 0.1153], ["Ga", 0.6667, 0.8333, 0.1153], ["Ga", 0.5, 0.0, 0.1153], ["Ga", 0.6667, 0.3333, 0.1153], ["Ga", 0.8333, 0.6667, 0.1153], ["Ga", 0.8333, 0.1667, 0.1153], ["N", 0.1667, 0.6667, 0.1295], ["N", 0.3333, 1.0, 0.1295], ["N", 0.1667, 0.1667, 0.1295], ["N", 0.3333, 0.5, 0.1295], ["N", 0.5, 0.8333, 0.1295], ["N", 0.5, 0.3333, 0.1295], ["N", 0.6667, 0.6667, 0.1295], ["N", 0.8333, 1.0, 0.1295], ["N", 0.6667, 0.1667, 0.1295], ["N", 0.8333, 0.5, 0.1295], ["N", 0.0, 0.8333, 0.1295], ["N", 1.0, 0.3333, 0.1295], ["Ga", 0.1667, 0.6667, 0.173], ["Ga", 0.3333, 1.0, 0.173], ["Ga", 0.1667, 0.1667, 0.173], ["Ga", 0.3333, 0.5, 0.173], ["Ga", 0.5, 0.8333, 0.173], ["Ga", 0.5, 0.3333, 0.173], ["Ga", 0.6667, 0.6667, 0.173], ["Ga", 0.8333, 1.0, 0.173], ["Ga", 0.6667, 0.1667, 0.173], ["Ga", 0.8333, 0.5, 0.173], ["Ga", 0.0, 0.8333, 0.173], ["Ga", 1.0, 0.3333, 0.173], ["N", 0.0, 0.5, 0.1872], ["N", 0.1667, 0.8333, 0.1872], ["N", 0.0, 0.0, 0.1872], ["N", 0.1667, 0.3333, 0.1872], ["N", 0.3333, 0.6667, 0.1872], ["N", 0.3333, 0.1667, 0.1872], ["N", 0.5, 0.5, 0.1872], ["N", 0.6667, 0.8333, 0.1872], ["N", 0.5, 0.0, 0.1872], ["N", 0.6667, 0.3333, 0.1872], ["N", 0.8333, 0.6667, 0.1872], ["N", 0.8333, 0.1667, 0.1872], ["Ga", 0.0, 0.5, 0.2306], ["Ga", 0.1667, 0.8333, 0.2306], ["Ga", 0.0, 0.0, 0.2306], ["Ga", 0.1667, 0.3333, 0.2306], ["Ga", 0.3333, 0.6667, 0.2306], ["Ga", 0.3333, 0.1667, 0.2306], ["Ga", 0.5, 0.5, 0.2306], ["Ga", 0.6667, 0.8333, 0.2306], ["Ga", 0.5, 0.0, 0.2306], ["Ga", 0.6667, 0.3333, 0.2306], ["Ga", 0.8333, 0.6667, 0.2306], ["Ga", 0.8333, 0.1667, 0.2306], ["N", 0.1667, 0.6667, 0.2448], ["N", 0.3333, 1.0, 0.2448], ["N", 0.1667, 0.1667, 0.2448], ["N", 0.3333, 0.5, 0.2448], ["N", 0.5, 0.8333, 0.2448], ["N", 0.5, 0.3333, 0.2448], ["N", 0.6667, 0.6667, 0.2448], ["N", 0.8333, 1.0, 0.2448], ["N", 0.6667, 0.1667, 0.2448], ["N", 0.8333, 0.5, 0.2448], ["N", 0.0, 0.8333, 0.2448], ["N", 1.0, 0.3333, 0.2448], ["H", 0.3333, 1.0, 0.2675], ["H", 0.1667, 0.1667, 0.2675], ["H", 0.3333, 0.5, 0.2675], ["H", 0.5, 0.8333, 0.2675], ["H", 0.6667, 0.6667, 0.2675], ["H", 0.6667, 0.1667, 0.2675], ["H", 0.8333, 0.5, 0.2675], ["H", 0.0, 0.8333, 0.2675], ["H", 1.0, 0.3333, 0.2675], ["N", 0.3271, 0.6622, 0.6657], ["Zr", 0.6692, 0.1264, 0.8761], ["N", 0.5439, 0.5195, 0.7847], ["Zr", 0.4852, 0.3233, 0.6954], ["O", 0.741, 0.698, 0.8433], ["Zr", 0.33, 0.4983, 0.6909], ["O", 0.5173, 0.6565, 0.9009], ["O", 0.1718, 0.5168, 0.7147], ["N", 0.841, 0.1564, 0.9574], ["O", 0.7082, 0.5149, 0.8933], ["O", 0.1745, 0.8321, 0.6615], ["O", 0.2878, 0.8247, 0.7137], ["Zr", 0.1591, 0.667, 0.6863], ["O", 0.2387, 0.3086, 0.7882], ["O", 0.0461, 0.9983, 0.6631], ["O", 0.161, 0.4845, 0.8996], ["Zr", 0.8469, 0.0115, 0.9294], ["Zr", 0.8274, 0.523, 0.6885], ["O", 0.6656, 0.3251, 0.9585], ["O", 0.8473, 0.3469, 0.7119], ["N", 0.4968, 0.0081, 0.9587], ["Zr", 0.1986, 0.1703, 0.7523], ["N", 0.253, 0.0892, 0.8464], ["O", 0.5871, 0.995, 0.8401], ["O", 0.6674, 0.4455, 0.7199], ["Zr", 0.0054, 0.3987, 0.8642], ["O", 0.171, 0.0012, 0.9071], ["O", 0.7936, 0.4259, 0.8023], ["Tb", 0.6547, 0.4938, 0.8213], ["O", 0.0172, 0.1295, 0.9027], ["O", 0.0031, 0.1831, 0.7608], ["N", 0.9767, 0.6472, 0.7204], ["O", 0.6541, 0.3413, 0.6651], ["Zr", 0.4836, 0.0681, 0.7508], ["Zr", 0.3634, 0.4866, 0.8076], ["Tb", 0.6663, 0.1594, 0.6896], ["N", 0.3333, 0.1786, 0.9583], ["O", 0.3314, 0.3266, 0.8983], ["O", 0.8492, 0.686, 0.9593], ["Zr", 0.8397, 0.3246, 0.9405], ["N", 0.5783, 0.9723, 0.7246], ["Tb", 0.8612, 0.8877, 0.6903], ["Zr", 0.4841, 0.156, 0.9386], ["O", 0.4421, 0.6736, 0.8429], ["N", 0.0521, 0.7067, 0.9048], ["O", 0.9862, 0.5198, 0.6626], ["O", 0.4752, 0.4769, 0.6658], ["Zr", 0.8888, 0.6676, 0.876], ["O", 0.0553, 0.5276, 0.7817], ["Zr", 0.0274, 0.8347, 0.935], ["Zr", 0.4203, 0.2431, 0.8665], ["Zr", 0.5844, 0.6821, 0.7596], ["O", 0.1685, 0.3529, 0.664], ["O", 0.1355, 0.7989, 0.7751], ["Zr", 0.054, 0.0059, 0.8693], ["O", 0.3137, 0.327, 0.7182], ["O", 0.3302, 0.666, 0.9591], ["O", 0.18, 0.3311, 0.9594], ["Tb", 0.8297, 0.4349, 0.7541], ["O", 0.48, 0.661, 0.7176], ["N", 0.1047, 0.9867, 0.723], ["N", 0.859, 0.8208, 0.9026], ["N", 0.0008, 0.4898, 0.9578], ["Tb", 0.2509, 0.8758, 0.8752], ["N", 0.6833, 0.8554, 0.7929], ["O", 0.8238, 0.6751, 0.6646], ["N", 0.861, 0.2391, 0.8377], ["O", 0.58, 0.2668, 0.8391], ["O", 0.3299, 0.7734, 0.9026], ["Zr", 0.7023, 0.2223, 0.8121], ["O", 0.8588, 0.0677, 0.7077], ["Tb", 0.6508, 0.8108, 0.8666], ["O", 0.9194, 0.0156, 0.8398], ["O", 0.341, 0.177, 0.6627], ["Tb", 0.7769, 0.0342, 0.7524], ["Tb", 0.0328, 0.2135, 0.8102], ["O", 0.8439, 0.2072, 0.6607], ["Zr", 0.8674, 0.8462, 0.8117], ["N", 0.6881, 0.9833, 0.9], ["Tb", 0.5019, 0.8403, 0.9328], ["Zr", 0.5009, 0.8333, 0.6908], ["Zr", 0.0319, 0.6496, 0.8104], ["Tb", 0.2362, 0.6783, 0.7543], ["O", 0.015, 0.0083, 0.9574], ["N", 0.4398, 0.136, 0.7112], ["N", 0.1781, 0.4093, 0.8424], ["Zr", 0.4812, 0.8241, 0.8094], ["O", 0.7986, 0.8012, 0.7391], ["O", 0.6831, 0.8289, 0.9564], ["N", 0.3963, 0.6541, 0.7805], ["O", 0.6631, 0.8415, 0.6657], ["O", 0.84, 0.3036, 0.8965], ["Zr", 0.1952, 0.2053, 0.9324], ["Tb", 0.6754, 0.6309, 0.9274], ["Zr", 0.3331, 0.5016, 0.8764], ["O", 0.0535, 0.9872, 0.7877], ["O", 0.4028, 0.9158, 0.7831], ["Zr", 0.2351, 0.9789, 0.8036], ["O", 0.1614, 0.8027, 0.96], ["N", 0.4877, 0.1226, 0.8928], ["Zr", 0.2383, 0.0026, 0.6892], ["N", 0.3382, 0.123, 0.773], ["N", 0.0176, 0.8286, 0.8445], ["O", 0.4477, 0.43, 0.8461], ["O", 0.2377, 0.7922, 0.8282], ["Tb", 0.9975, 0.2835, 0.6971], ["O", 0.9624, 0.5477, 0.8509], ["Zr", 0.1636, 0.6319, 0.9309], ["O", 0.8754, 0.6829, 0.7895], ["O", 0.5039, 0.9847, 0.6624], ["N", 0.69, 0.1878, 0.7675], ["Zr", 0.9889, 0.8059, 0.7472]]}, "definitions": "The barrier for holes is the channel's valence edge less the insulator's, and that for electrons is the insulator's conduction edge less the channel's. By our own rule, the glass's valence edge passes over one filled level for every 20 anions, which in oxides usually puts it 0.2 to 0.7 eV under the highest, and with nitrogen can put it further. Its conduction edge passes over up to as many empty levels that are spread over fewer than ten atoms.", "run_times": ["r²SCAN and HSE06 on the channel's crystal in our DFT code (4 atoms): 11 s on 16 vCPUs (Intel Xeon).", "melt, quench and vibrations of the glass with PET-MAD, 6 runs (104 atoms): 950 to 2,452 s each on 4 vCPUs (AMD EPYC, Intel Xeon).", "r²SCAN relaxation of the glass in our DFT code, 6 runs (104 atoms): 318 to 1,176 s each on 16 vCPUs (Intel Xeon).", "levels of the glass in our DFT code, once with HSE06 and twice with dielectric-dependent PBE0, 6 runs (104 atoms): 382 to 788 s each on 16 vCPUs (Intel Xeon).", "melt and quench of the insulator on the channel with PET-MAD, 10 runs (280 atoms): 781 to 2,419 s each on 16 vCPUs (AMD EPYC, Intel Xeon).", "r²SCAN relaxation of the stack in our DFT code, 10 runs (370 atoms): 454 to 1,360 s each on 16 vCPUs (Intel Xeon)."]}